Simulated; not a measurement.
{"formula": "MgPdIn4", "space_group": "Cmcm", "property": "Bader charges", "method": {"name": "r²SCAN, with Bader's analysis of the density", "program": "our DFT code", "known_error": "In our tests on over 100 crystals, our DFT code's and VASP's mean charges of an element differed by 0.01 e in the median, and by about 0.3 e at most, in perchlorates, where our DFT code's match a calculation with all the electrons."}, "notes": ["Sites are numbered by element in the order of the structure's list, and are given only where an element's atoms differ by 0.05 e or more.", "A Bader charge is not an oxidation state: in a salt it's usually smaller, and in an alloy it also counts how the atoms share the space.", "Our own script averages the atoms' charges, and gives any maximum of the density on a bond between two like atoms of a non-metal or metalloid to those atoms.", "Electrons between the atoms, as in an electride, count as an atom's unless the density has a maximum there."], "caution": "The crystal's structure or ground state is in some doubt; see the notes after the results.", "values": {"mean_charges_e": {"Mg": 1.49, "Pd": -1.35, "In": -0.04}, "charges_of_unlike_sites_e": {"In1": -0.17, "In2": -0.23, "In3": 0.13}, "mean_basin_volumes_Å3": {"Mg": 8.7, "Pd": 25.4, "In": 25.6}}, "structure": {"cell": {"a": 4.216, "b": 15.403, "c": 8.408}, "sites": [["Mg", "4c", 0, 0.3639, 0.25], ["Pd", "4c", 0, 0.7424, 0.25], ["In", "4a", 0, 0, 0], ["In", "4c", 0, 0.5611, 0.25], ["In", "8f", 0, 0.1851, 0.0532]], "relaxed_in": "r²SCAN", "starting_structure": "a guess, made by putting other elements into another crystal's structure, and relaxing or resizing it with learned potentials"}, "ground_state": {"method": "r²SCAN", "program": "our DFT code", "energy_above_hull_meV_per_atom": 34, "magnetic_order": "none"}, "notes_on_the_results": {"notes": ["The remaining notes are on the crystal's structure and ground state.", "The crystal lies 34 meV per atom above another structure of this formula, one from Alexandria in space group I4/mcm."]}, "run_times": {"this_property": ["Our DFT code, r²SCAN single point with Bader charges (12 atoms, 400 k-points): 13 s on 16 vCPUs (AMD EPYC)."]}}